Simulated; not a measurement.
{"material": "amorphous SiO₂/largely crystalline HfO₂ with an oxide layer of 50% Dy and 50% Po", "family": "dipole layers between amorphous silica and largely crystalline hafnia", "design": {"dopant": "Dy", "codopant": "Po", "share": 50}, "added_cations_1e14_per_cm2": {"Dy": 3.63, "Po": 3.63}, "method": "Learned potentials made this structure. NEP89 quenched the two films, and PET-MAD relaxed them, and then, with every mass set to 25 u, melted the middle of the stack at 5000 K, held it at 3200 K for 4.5 ps, cooled it to 1400 K in 9 ps and then to 100 K, and relaxed it. r²SCAN in our DFT code at 500 eV (PAW, Γ point, dipole correction) then relaxed it for up to 12 steps, towards 0.12 eV/Å. Atoms tagged 0 stayed where the potentials put them, and those tagged 2 moved as one body. The undoped stacks' and crystalline oxides' values were calculated beforehand in our DFT code, with the same PAW files. A threshold shift is the vacuum step of a blank, which is the same stack with a layer of HfO₂, less this stack's. The learned potential is poor for open 4f shells, so it melted Y in place of Dy, and only the DFT relaxation tells the two apart. There Dy is trivalent, with its 4f electrons held in the core, so their levels are left out of the gap.", "check_against_measurements": "This method missed its check: for six elements, differences between mean shifts were 0.32 V off, where 0.25 was allowed and predicting no change gives 0.44. That supports a large change's direction, and not its size. The other quantities are unchecked. Measured with Dy alone, in other stacks: about −0.25 V from a 1 nm cap, of which an unknown share reached the interface (Van Elshocht et al., Journal of Vacuum Science and Technology B 27, 209, 2009). No measured shift was compared for Po.", "limits": "There is no silicon channel, gate metal or fixed charge, and the layer was put at the interface by hand. The potentials have no explicit long-range electrostatics. PET-MAD's energies favour large dipoles more than r²SCAN's do, so it probably exaggerates differences between layers. The slab's free faces can set its gap. The melt's height is fixed by an assumed volume for each oxide, which the added thickness mostly repeats.", "note": "This is one small glass. Its step scatters from glass to glass by 0.6 to 1.2 V, depending on the layer, so only the mean of many is a prediction. A state's shares are as our DFT code divides it among the atoms, and another division would give other shares.", "caution": "Some of these results are doubtful; see the notes after them.", "zero_of_the_shifts": "The blank only adds HfO₂ to HfO₂, which should shift nothing, yet its vacuum step lies 0.26 ± 0.05 V from that of the stack with no layer, for an unknown cause. So the zero of these shifts is unsure by about that much, and those from the blank were mostly more negative than the measured ones.", "threshold_shift_of_all_cells_V": {"mean": -0.681, "standard_error": 0.073, "cells": 126, "mean_from_the_stack_with_no_layer": -0.402}, "r2SCAN": {"vacuum_step_hafnia_less_silica_eV": -0.898, "slab_gap_eV": 2.8, "highest_filled_state_shares": {"O": 0.95, "Si": 0.0, "Hf": 0.05, "Po": 0.0, "Dy": 0.0}, "lowest_empty_state_shares": {"O": 0.47, "Si": 0.04, "Hf": 0.0, "Po": 0.48, "Dy": 0.01}, "threshold_shift_V": -0.525, "largest_force_left_eV_per_angstrom": 0.052, "dopants": {"Dy": {"effective_coordination_number": 5.11, "oxygen_bond_angstrom": 2.271, "share_of_its_oxygens_on_Si": 0.63, "share_of_its_oxygens_on_Hf": 0.47}, "Po": {"effective_coordination_number": 3.52, "oxygen_bond_angstrom": 2.056, "share_of_its_oxygens_on_Si": 0.64, "share_of_its_oxygens_on_Hf": 0.36}}, "Si_O_Si_bridges": 37, "oxygens_on_one_Si": 22, "O_O_bonds": 0}, "structure_from_the_learned_potentials": {"cell_angstrom": [10.5, 10.5, 30.0], "elements": "O O Si O O O O O O Si Si O Si Si Si O O O Si O O O Si O O O Si Si O O Si O O O Si O Si O O Si O O O O O Si O Si O Si Si O O Si Si Si O O O O O Si O O O O Si Si O O O O Hf Hf O Hf O O Hf O Hf O O Hf Hf O Hf O Hf O O O O O O Hf O O O O O Hf O Hf O O Hf Hf O O Hf O O O O O O O O O Hf O O O O Hf O O Hf Hf Hf O O Hf O Hf Hf O O O O O Hf O Po O Po O O Dy O O O Po O Dy O Po O Dy Dy O O O O O", "tags": "1000010001111101010001000001111010010001110111011001110010010001001010101112121211112221212222111111221111212121222121221211221211112222222211221111111111111111111111", "positions_angstrom": [[5.279, 4.743, 10.386], [2.27, 1.735, 8.682], [4.449, 5.534, 6.485], [8.019, 7.15, 5.492], [8.524, 3.012, 6.716], [6.2, 4.887, 12.912], [5.318, 6.712, 5.744], [0.569, 9.319, 8.932], [6.514, 10.289, 7.982], [2.619, 2.337, 10.111], [2.167, 6.946, 12.487], [5.667, 8.518, 9.925], [2.638, 4.373, 14.43], [5.546, 4.592, 14.383], [6.81, 8.898, 8.8], [8.46, 9.871, 12.544], [5.598, 1.404, 6.119], [8.332, 9.047, 9.433], [6.651, 0.181, 6.384], [6.735, 7.722, 7.69], [9.37, 0.597, 8.136], [8.254, 4.45, 11.26], [8.494, 4.187, 7.829], [1.124, 5.967, 8.608], [9.398, 8.479, 7.183], [2.342, 7.92, 7.461], [1.857, 1.486, 7.094], [9.489, 3.702, 10.525], [2.544, 3.95, 9.921], [8.902, 7.639, 15.647], [7.736, 5.368, 12.503], [7.057, 4.287, 8.529], [2.239, 5.654, 13.525], [2.818, 5.676, 6.39], [5.484, 4.293, 8.874], [0.673, 1.663, 16.151], [4.62, 2.615, 6.617], [8.17, 0.663, 5.947], [8.886, 5.684, 7.413], [5.147, 9.969, 14.871], [3.439, 1.773, 17.263], [5.716, 8.61, 15.57], [1.88, 10.378, 6.862], [3.642, 7.638, 12.442], [1.582, 1.779, 11.233], [1.527, 5.218, 10.021], [4.791, 5.529, 8.08], [0.421, 2.195, 14.626], [6.366, 0.331, 11.035], [1.972, 9.331, 8.096], [1.638, 6.504, 7.141], [7.455, 6.9, 11.991], [3.568, 10.064, 15.061], [5.273, 7.171, 16.15], [9.27, 1.555, 6.812], [6.573, 7.714, 6.07], [2.182, 6.358, 10.937], [0.367, 1.914, 6.535], [4.869, 4.063, 5.885], [5.867, 0.794, 15.565], [4.868, 2.918, 8.219], [9.285, 6.987, 6.531], [3.149, 9.836, 9.088], [7.252, 1.595, 13.274], [9.59, 3.572, 8.857], [6.321, 9.27, 5.597], [7.019, 0.195, 12.54], [9.541, 9.507, 8.439], [4.061, 1.721, 10.573], [3.066, 2.214, 6.297], [0.257, 4.644, 10.852], [0.346, 6.641, 6.139], [5.064, 4.216, 20.474], [8.4, 4.414, 20.398], [10.204, 0.622, 20.914], [3.187, 0.823, 22.971], [6.732, 0.161, 20.747], [8.437, 9.915, 22.492], [4.904, 9.948, 20.292], [6.686, 7.51, 24.505], [10.016, 2.122, 18.089], [4.744, 2.554, 19.296], [10.195, 5.536, 20.847], [8.663, 9.946, 20.216], [10.187, 6.071, 22.982], [3.183, 4.697, 24.456], [8.44, 3.406, 24.078], [4.143, 3.82, 14.149], [4.938, 8.658, 24.076], [5.385, 8.083, 19.778], [1.438, 7.187, 22.69], [4.936, 1.941, 22.685], [4.937, 7.189, 22.687], [3.185, 9.947, 24.439], [10.24, 8.66, 20.209], [6.883, 6.83, 19.014], [9.398, 2.908, 19.73], [9.474, 2.828, 14.429], [9.095, 0.35, 18.437], [2.95, 8.84, 19.756], [10.185, 7.509, 24.505], [3.187, 6.07, 22.982], [3.191, 0.673, 20.796], [1.469, 4.847, 20.256], [5.122, 10.49, 18.366], [6.763, 3.319, 20.663], [6.686, 6.073, 22.979], [2.747, 2.091, 19.279], [10.191, 2.256, 24.499], [5.781, 9.9, 13.342], [8.437, 8.661, 24.077], [8.008, 8.508, 18.697], [8.442, 4.665, 22.499], [1.441, 1.941, 22.68], [1.432, 9.912, 22.492], [5.146, 6.072, 14.954], [6.689, 9.953, 24.448], [8.568, 0.131, 15.717], [4.942, 9.914, 22.493], [10.192, 4.699, 24.456], [1.261, 9.831, 20.363], [3.187, 2.253, 24.505], [6.808, 5.933, 20.87], [1.849, 6.164, 18.569], [4.932, 4.663, 22.499], [4.936, 3.406, 24.08], [3.931, 7.334, 17.076], [6.687, 4.7, 24.45], [7.852, 1.897, 15.153], [3.673, 7.069, 19.14], [9.085, 9.174, 16.944], [3.094, 6.063, 20.826], [8.436, 7.19, 22.688], [10.189, 0.822, 22.972], [6.687, 2.259, 24.501], [1.437, 8.656, 24.076], [6.687, 0.824, 22.973], [3.189, 7.507, 24.508], [10.186, 9.951, 24.447], [8.438, 1.94, 22.685], [0.549, 8.988, 16.915], [3.02, 3.533, 20.682], [1.44, 3.405, 24.078], [1.437, 4.661, 22.497], [10.467, 0.587, 11.711], [0.475, 0.828, 13.655], [1.395, 6.423, 16.565], [6.623, 3.804, 15.305], [1.25, 3.36, 18.819], [8.311, 5.231, 16.241], [6.551, 6.629, 16.991], [8.644, 5.577, 13.821], [5.066, 5.553, 18.973], [5.462, 1.754, 17.505], [8.547, 2.847, 16.938], [9.136, 7.793, 13.467], [2.596, 4.84, 15.992], [4.377, 10.185, 10.81], [0.782, 7.726, 12.846], [2.087, 0.01, 16.559], [5.276, 6.636, 11.329], [8.188, 5.368, 18.607], [1.622, 3.16, 14.149], [1.389, 0.623, 18.719], [9.385, 2.202, 11.181], [10.4, 5.165, 16.68]]}, "structure_after_r2SCAN": {"cell_angstrom": [10.5, 10.5, 30.0], "elements": "O O Si O O O O O O Si Si O Si Si Si O O O Si O O O Si O O O Si Si O O Si O O O Si O Si O O Si O O O O O Si O Si O Si Si O O Si Si Si O O O O O Si O O O O Si Si O O O O Hf Hf O Hf O O Hf O Hf O O Hf Hf O Hf O Hf O O O O O O Hf O O O O O Hf O Hf O O Hf Hf O O Hf O O O O O O O O O Hf O O O O Hf O O Hf Hf Hf O O Hf O Hf Hf O O O O O Hf O Po O Po O O Dy O O O Po O Dy O Po O Dy Dy O O O O O", "tags": "1000010001111101010001000001111010010001110111011001110010010001001010101112121211112221212222111111221111212121222121221211221211112222222211221111111111111111111111", "positions_angstrom": [[5.262, 4.753, 10.374], [2.27, 1.735, 8.682], [4.449, 5.534, 6.485], [8.019, 7.15, 5.492], [8.524, 3.012, 6.716], [6.288, 5.068, 12.73], [5.318, 6.712, 5.744], [0.569, 9.319, 8.932], [6.514, 10.289, 7.982], [2.717, 2.392, 10.06], [2.211, 7.229, 12.294], [5.666, 8.52, 9.902], [2.692, 4.689, 14.243], [5.582, 4.841, 14.175], [6.81, 8.898, 8.8], [8.525, 10.053, 12.308], [5.598, 1.404, 6.119], [8.336, 9.031, 9.422], [6.651, 0.181, 6.384], [6.735, 7.722, 7.69], [9.37, 0.597, 8.136], [8.338, 4.495, 11.19], [8.494, 4.187, 7.829], [1.124, 5.967, 8.608], [9.398, 8.479, 7.183], [2.342, 7.92, 7.461], [1.857, 1.486, 7.094], [9.567, 3.714, 10.503], [2.622, 3.996, 9.832], [9.104, 7.94, 15.368], [7.816, 5.528, 12.316], [7.057, 4.287, 8.529], [2.285, 6.078, 13.482], [2.818, 5.676, 6.39], [5.484, 4.293, 8.874], [0.798, 2.103, 15.875], [4.62, 2.615, 6.617], [8.17, 0.663, 5.947], [8.886, 5.684, 7.413], [5.238, 10.288, 14.532], [3.572, 2.164, 16.818], [5.83, 8.899, 15.132], [1.88, 10.378, 6.862], [3.656, 7.971, 12.173], [1.712, 1.852, 11.216], [1.594, 5.235, 9.994], [4.791, 5.529, 8.08], [0.522, 2.515, 14.329], [6.468, 0.426, 10.698], [1.972, 9.331, 8.096], [1.638, 6.504, 7.141], [7.507, 7.017, 11.723], [3.666, 10.398, 14.706], [5.376, 7.502, 15.799], [9.27, 1.555, 6.812], [6.573, 7.714, 6.07], [2.294, 6.382, 10.875], [0.367, 1.914, 6.535], [4.869, 4.063, 5.885], [6.009, 1.073, 15.215], [4.868, 2.918, 8.219], [9.285, 6.987, 6.531], [3.149, 9.836, 9.088], [7.349, 1.832, 12.924], [9.59, 3.572, 8.857], [6.321, 9.27, 5.597], [7.12, 0.43, 12.202], [9.541, 9.507, 8.439], [4.149, 1.788, 10.52], [3.066, 2.214, 6.297], [0.347, 4.642, 10.838], [0.346, 6.641, 6.139], [5.199, 4.709, 20.102], [8.54, 4.842, 20.053], [10.374, 1.083, 20.524], [3.365, 1.297, 22.6], [6.901, 0.59, 20.363], [8.615, 10.388, 22.122], [5.066, 10.36, 19.961], [6.863, 7.984, 24.135], [10.181, 2.524, 17.76], [4.864, 3.226, 18.712], [10.357, 5.949, 20.466], [8.837, 10.39, 19.86], [10.364, 6.544, 22.612], [3.361, 5.17, 24.085], [8.618, 3.88, 23.708], [4.169, 4.118, 13.88], [5.116, 9.131, 23.706], [5.539, 8.527, 19.367], [1.616, 7.66, 22.319], [5.113, 2.415, 22.315], [5.115, 7.663, 22.317], [3.362, 10.421, 24.068], [10.418, 9.11, 19.86], [7.024, 7.258, 18.642], [9.454, 3.31, 19.345], [9.563, 3.041, 13.995], [9.286, 0.73, 18.05], [3.108, 9.273, 19.431], [10.363, 7.983, 24.134], [3.365, 6.544, 22.612], [3.385, 1.149, 20.406], [1.639, 5.265, 19.928], [5.193, 10.98, 18.064], [6.873, 3.777, 20.31], [6.864, 6.547, 22.609], [2.937, 2.543, 18.89], [10.368, 2.73, 24.128], [5.794, 10.215, 12.968], [8.615, 9.134, 23.706], [8.184, 8.913, 18.347], [8.62, 5.139, 22.129], [1.619, 2.414, 22.31], [1.61, 10.386, 22.121], [5.195, 6.357, 14.646], [6.867, 10.426, 24.078], [8.721, 0.42, 15.336], [5.12, 10.387, 22.122], [10.369, 5.172, 24.086], [1.43, 10.287, 20.008], [3.365, 2.727, 24.135], [6.976, 6.402, 20.494], [1.974, 6.572, 18.24], [5.11, 5.136, 22.129], [5.114, 3.88, 23.71], [4.037, 7.728, 16.699], [6.865, 5.173, 24.08], [7.962, 2.152, 14.815], [3.807, 7.516, 18.771], [9.27, 9.523, 16.628], [3.286, 6.488, 20.456], [8.613, 7.663, 22.317], [10.367, 1.295, 22.602], [6.865, 2.733, 24.131], [1.615, 9.13, 23.706], [6.865, 1.298, 22.603], [3.367, 7.98, 24.138], [10.364, 10.424, 24.077], [8.616, 2.414, 22.315], [0.725, 9.343, 16.597], [3.204, 3.949, 20.329], [1.617, 3.879, 23.708], [1.615, 5.135, 22.126], [10.642, 0.651, 11.652], [0.676, 1.034, 13.552], [1.484, 6.708, 16.26], [6.624, 4.051, 15.119], [1.38, 3.759, 18.525], [8.411, 5.505, 15.996], [6.68, 7.0, 16.614], [8.709, 5.82, 13.625], [5.218, 6.041, 18.594], [5.57, 2.168, 17.098], [8.677, 3.164, 16.545], [9.176, 8.012, 13.212], [2.681, 5.096, 15.814], [4.46, 10.264, 10.75], [0.818, 8.04, 12.525], [2.191, 0.41, 16.202], [5.277, 6.698, 11.213], [8.317, 5.77, 18.246], [1.661, 3.534, 13.817], [1.56, 1.061, 18.344], [9.516, 2.185, 11.073], [10.516, 5.445, 16.361]]}, "notes_on_the_results": {"known_limit": "Where our DFT code holds a lanthanide's 4f shell in the core, it uses pslibrary's PAW files with an added f projector. That projector was set by agreement with VASP, so a repeat in VASP isn't wholly independent. "}, "run_times": ["melt and quench of 2 cells with the learned potential PET-MAD, 64 runs (166 atoms): 2,064 to 7,037 s each on 4 vCPUs (AMD EPYC, Intel Xeon).", "r²SCAN relaxation in our DFT code, 128 runs (166 atoms): 518 to 2,985 s each on 16 vCPUs (AMD EPYC, Intel Xeon).", "HSE06 single point in our DFT code, 4 runs (166 atoms): 875 to 1,582 s each on 16 vCPUs (AMD EPYC, Intel Xeon)."]}